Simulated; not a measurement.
{"formula": "NaSmTe2", "space_group": "R-3m", "property": "dielectric response", "method": {"name": "r²SCAN perturbation theory for the field, and r²SCAN+rVV10 finite displacements for the vibrations, at 0 K", "program": "our DFT code", "known_error": "In our tests against measurements, in r²SCAN, electronic permittivities of main-group and closed-shell compounds were typically 4% too high (65 crystals), and static ones under 20 were 4% off (85, mostly measured at room temperature), but no tested crystal had 4f in the core without being an oxide."}, "notes": ["In our tests on crystals that have gaps under 1.5 eV and no Pb or Bi, the electronic permittivity was up to 40% off.", "The indices and the reflectance, at normal incidence, hold well below the gap and above the vibrations, and the polarisability is by Clausius and Mossotti's relation. A single permittivity is a mean over directions, and the single index and the reflectance follow from the mean electronic permittivity. The principal indices are listed lowest first, and the birefringence is their spread.", "Tensors have x along a and y in the plane of a and b, and a Born tensor is that of the atom at its site's listed position, with a row for each direction of the field.", "The listed frequencies are harmonic, at Γ and transverse, with each degenerate set given once. Stability away from Γ wasn't calculated.", "The values leave out spin–orbit coupling.", "The remaining notes are on the crystal's structure and ground state.", "Sm is calculated as trivalent, with its 4f electrons held in the core, so their moment and levels are left out. Its PAW file is pslibrary's, regenerated with an added f projector that was set by agreement with VASP.", "Sm's empty 4f level may really lie below the conduction band, and narrow the gap.", "The gap in r²SCAN+rVV10 is typically 20 to 30% too narrow, by our tests.", "With spin–orbit coupling a gap in r²SCAN+rVV10 is usually too narrow, so it needn't be nearer the real one than the gap without.", "The ground state's values with spin–orbit coupling are our DFT code's without it, plus the changes that VASP finds in r²SCAN, since our DFT code can't add it with our PAW files that hold 4f electrons in the core."], "caution": "The crystal's structure or ground state is in some doubt; see the notes after the results.", "values": {"static_permittivity": 14.8, "electronic_permittivity": 6.83, "ionic_permittivity": 8.0, "refractive_index": 2.61, "principal_refractive_indices": [2.36, 2.731, 2.731], "birefringence": 0.37, "reflectance_below_the_gap": 0.199, "electronic_polarisability_Å3_per_formula_unit": 20.2, "static_permittivity_tensor": [[17.2, 0, 0], [0, 17.2, 0], [0, 0, 10.1]], "electronic_permittivity_tensor": [[7.46, 0, 0], [0, 7.46, 0], [0, 0, 5.57]], "born_charges_e": [{"site": "Na", "mean": 1.35, "tensor": [[1.14, 0, 0], [0, 1.14, 0], [0, 0, 1.77]]}, {"site": "Sm", "mean": 3.7, "tensor": [[4.55, 0, 0], [0, 4.55, 0], [0, 0, 2.01]]}, {"site": "Te", "mean": -2.53, "tensor": [[-2.84, 0, 0], [0, -2.84, 0], [0, 0, -1.89]]}], "infrared_active_frequencies_cm-1": [97, 128, 135, 163], "permittivity_that_each_adds": [3.47, 3.01, 1.47, 0.05], "other_optical_frequencies_cm-1": [95, 119], "highest_polar_longitudinal_frequency_cm-1": 184}, "structure": {"cell": {"a": 4.469, "c": 22.27}, "sites": [["Na", "3a", 0, 0, 0], ["Sm", "3b", 0, 0, 0.5], ["Te", "6c", 0, 0, 0.2467]], "relaxed_in": "r²SCAN+rVV10", "starting_structure": "a calculated one from the Materials Project"}, "ground_state": {"method": "r²SCAN+rVV10", "program": "our DFT code", "energy_above_hull_meV_per_atom": 0, "magnetic_order_without_4f_moments": "none"}, "notes_on_the_results": {"notes": ["Of the 8.00 that the ions add to the mean permittivity, 3.47 comes from the vibration at 97 cm⁻¹ (kinetic energy 60% Sm, 22% Te and 17% Na), 3.01 from that at 128 cm⁻¹ (77% Na and 18% Te) and 1.47 from that at 135 cm⁻¹ (42% Na, 33% Te and 25% Sm). The polar vibrations' mean frequency, weighted by what each adds and taken over inverse squares, is 112 cm⁻¹.", "The lowest optical vibration's kinetic energy is 100% Te, and the highest one's 52% Na and 40% Sm.", "The structure's symmetry forbids piezoelectricity.", "The remaining notes are on the crystal's structure and ground state.", "The ground state's band edges weren't searched for again with spin–orbit coupling, so its gap with that may be too wide."]}, "run_times": {"this_property": ["Our DFT code, r²SCAN+rVV10 finite-difference Γ-point phonons with their ground state (4 atoms, 108 k-points): 3.9 min on 16 vCPUs (Intel Xeon).", "Our DFT code, r²SCAN DFPT permittivity and Born charges with their ground state (4 atoms, 108 k-points, 864-point k-mesh for the field's response in a reduced basis, 1,176-point k-mesh for the sum of the electric susceptibility): 4.5 min on 4 vCPUs (AMD EPYC).", "Together these used 80 vCPU-minutes."]}}